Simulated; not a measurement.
{"formula": "La6SbP2Se3", "space_group": "C2/m", "property": "Mössbauer parameters", "of": {"nucleus": "121Sb"}, "method": {"name": "r²SCAN+rVV10", "program": "dft", "known_error": "In our tests its isomer shifts missed 16 measured ones by 0.5 mm/s on average, and its quadrupole couplings missed 83 measured ones of various elements, three of them Sb's, by 10% in the median."}, "notes": ["The parameters are for atoms at rest. Velocities are for the γ ray of 37.13 keV. The coupling is eQVzz, for the ground level's tabulated quadrupole moment Q of −543 mb (Stone, IAEA, INDC(NDS)-0833, 2021).", "The isomer shift is against InSb, from the density at the nucleus by a straight line that is fitted to the measured shifts of 16 sites. In our tests that line put InSb itself at +0.47 mm/s, and not at zero. How well it ranks similar crystals hasn't been tested.", "Spin–orbit coupling is left out, which can move the gradients at and beside Sb. In our tests it moved some heavy elements' by next to nothing, and Bi's in Bi₂Se₃ by over half."], "values": {"sites": {"Sb": {"isomer_shift_mm_per_s": 1.12, "quadrupole_coupling_mm_per_s": -0.73, "Vzz_1e21_V_per_m2": 1.67, "asymmetry": 0.27, "Vzz_axis": "at 63° to its shortest bond (to La)"}}}, "structure": {"cell": {"a": 18.956, "b": 4.334, "c": 8.731, "beta": 103.24}, "sites": [["La", "4i", 0.1709, 0, 0.1004], ["La", "4i", 0.1711, 0, 0.5747], ["La", "4i", 0.4941, 0, 0.7384], ["Sb", "2a", 0, 0, 0], ["P", "4i", 0.332, 0, 0.6646], ["Se", "2c", 0, 0, 0.5], ["Se", "4i", 0.3359, 0, 0.1667]], "relaxed_in": "r²SCAN+rVV10", "starting_structure": "a calculated one from the Alexandria database"}, "ground_state": {"method": "r²SCAN+rVV10", "program": "dft", "energy_above_hull_meV_per_atom": 23, "magnetic_order": "none"}, "notes_on_the_results": {"notes": ["By Löwdin's projections, Sb's valence shell holds 1.49 s and 3.85 p electrons, of which the p orbital along the axis of Vzz holds 1.29 electrons, and the two across it 1.28 each on average. These counts move charge from anions to cations, so they compare only between sites with like neighbours, and to about 0.03 electron. In our tests an imbalance of under 0.2 electron followed the gradient poorly. In a few test crystals an s electron was worth about −19 mm/s of shift, and a p electron +1."]}, "run_times": {"this_property": ["r²SCAN+rVV10 single point with electric field gradients, 2 runs (12 atoms): 18 s (288 k-points) and 38 s (648 k-points) on 16 vCPUs (AMD EPYC).", "r²SCAN+rVV10 single point (12 atoms, 288 k-points): 27 s on 16 vCPUs (AMD EPYC).", "Together these used 22 vCPU-minutes."]}}